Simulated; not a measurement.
{"formula": "RbTlNpF6", "space_group": "P-31c", "property": "magnetic ground state among collinear orders", "method": {"name": "r²SCAN", "program": "dft", "known_error": "On compounds of Ce, Yb and the actinides in our tests, it told rightly whether a magnet has a net moment or is an antiferromagnet in 29 of 41, and gave moments to 30 of 43 that have no magnetic order."}, "notes": ["The moments are spins alone, and a site's is that within a sphere whose radius is about 0.4 of its atom's shortest bond.", "The values with spin–orbit coupling rest on a further run, with no atom moved and the spins started along c. All the others leave it out. A small change in an actinide's spin doesn't show that the coupling matters little.", "A partly filled 5f shell has several states in r²SCAN, and a calculation can end in one that is up to 0.1 eV per atom above the lowest, with another gap and another ranking of the magnetic orders.", "The moments on neptunium are the spins alone, without the orbital moment, which opposes the spin and is usually as large or larger. The real moments on neptunium, and their order, may be quite different, or they may vanish.", "r²SCAN puts the filled 5f levels of neptunium too high and the empty ones too low, so the real gap may be much wider than r²SCAN's, as it was by 1.5 to 2 eV in our tests of three dioxides.", "With spin–orbit coupling a gap in r²SCAN is usually too narrow, so it needn't be nearer the real one than the gap without."], "caution": "Some of these results are doubtful; see the notes after them.", "structure": {"cell": {"a": 6.937, "c": 9.07}, "sites": [["Rb", "2c", "1/3", "2/3", 0.25], ["Tl", "2b", 0, 0, 0], ["Np", "2d", "2/3", "1/3", 0.25], ["F", "12i", 0.0715, 0.3997, 0.6218]], "relaxed_in": "r²SCAN", "starting_structure": "a calculated one from the Alexandria database"}, "values": {"magnetic_order": "antiferromagnetic", "kind_of_order_is_decided_in_this_method": true, "net_moment_μB_per_formula_unit": 0.0, "site_moments_μB": {"Np": [2.57, -2.57]}, "with_spin_orbit": {"sizes_of_spin_moments_μB": {"Np": 2.45}}, "without_it_on_the_same_k_points": {"sizes_of_spin_moments_μB": {"Np": 2.57}}, "list_of_orders_from_another_structure_or_filling": [{"order": "spins opposed in half of the Np–Np pairs at 6.07 Å and 2/3 at 6.92 Å", "energy_meV_per_magnetic_atom": -742}, {"order": "the ground state's order (spins opposed in 2/3 of the Np–Np pairs at 6.07 Å and 2/3 at 6.92 Å)", "energy_meV_per_magnetic_atom": -742}, {"order": "spins opposed in half of the Np–Np pairs at 6.07 Å and none at 6.92 Å", "energy_meV_per_magnetic_atom": -742}, {"order": "spins opposed in 1/3 of the Np–Np pairs at 6.07 Å and 2/3 at 6.92 Å", "energy_meV_per_magnetic_atom": -539}, {"order": "spins opposed in all of the Np–Np pairs at 6.07 Å and none at 6.92 Å", "energy_meV_per_magnetic_atom": -370}, {"order": "parallel spins", "energy_meV_per_magnetic_atom": 0}]}, "ground_state": {"method": "r²SCAN", "program": "dft", "energy_above_hull_meV_per_atom": 60}, "notes_on_the_results": {"notes": ["By their coarse meshes of k-points, the list's energies can be several meV off.", "Spins are opposed in 2/3 of the Np–Np pairs at 6.05 Å and in 2/3 at 6.94 Å. The spins form alternating (110) layers, 3.5 Å apart. With its spins parallel, the net moment is 3.00 μB per formula unit, which counts the spin outside the spheres too.", "This is the lowest state found from nine collinear starts. The list's distances and energies, per Np, are from rougher runs with fewer k-points, on the structure to which parallel spins first relaxed. With the full k-points, this state lies 11.2 meV per Np below parallel spins. The list leaves out the state without moments, which lies at +1741. In the list, the states at −370 and 0 are metals.", "The starting structure's symmetry leaves electrons in a partly filled degenerate level, which this order's lower symmetry splits. Parallel spins weren't found with the same distortion, so the small difference between the two may hold more than a coupling of the spins.", "Spin–orbit coupling, which the search of orders leaves out, splits an f shell's levels by itself, so the real crystal may gain nothing by distorting.", "The list is from before parallel spins gained 736 meV per Np, so its differences hold much of that gain, and aren't couplings of the spins.", "The ground state's band edges weren't searched for again with spin–orbit coupling, so its gap with that may be too wide."]}}